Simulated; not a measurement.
{"series": "CH2CCH*, on the clean faces of conductors", "what_changes": "the face", "about": "These values are gathered from the members' own records, and the series may have further members that aren't given here. A pair of members is compared in the methods that have both. The methods disagree on it if two put it in opposite orders, each by more than any stated margin, and it's otherwise too close to tell if one is within that margin. Signs are counted likewise. A percentage is null where the mean size is within the margin. Agreement between methods doesn't show that they're right.", "quantities": [{"quantity": "the energy of 3 CH4(g) → CH2CCH* + 4.5 H2(g), in eV", "methods_and_checks": ["Plane-wave PAW DFT. rev-vdW-DF2 made the structures and vibrations, from starts that learned potentials proposed, and r²SCAN+rVV10, optB88-vdW and RPBE are single points on those structures. optB88-vdW is close kin to rev-vdW-DF2, so their agreement shows little, and RPBE has no dispersion, so it binds large fragments too weakly. A star marks what is adsorbed. Each fragment is alone in its cell on a clean face, where a film that grows is crowded and rough. Energies are electronic, with no zero-point energy unless they say so. Against 9 binding energies of H, O and small molecules on Ru, Rh and Ir, derived from measurements, the mean absolute error was 0.33 eV (29% of the mean size) in rev-vdW-DF2, 0.49 (43%) in r²SCAN+rVV10, 0.33 (29%) in optB88-vdW and 0.29 (25%) in RPBE. In rev-vdW-DF2, all of them were too strong. RPBE's error is mostly that of NH₃ and two alkanes, which it binds too weakly or not at all. In rev-vdW-DF2, 7 differences between them of over 0.2 eV (0.61 on average) were 25% off, and 100% had the right sign. So rev-vdW-DF2 missed our pass mark (0.2 eV and 25%, with differences under 50% off and 85% right in sign). Trends between faces are barely tested. No measured case had a halogen, a precursor or a large ligand, or was on Mo or a compound."], "members": [{"member": "Al₃Sc(111)", "rev-vdW-DF2": 3.31, "r²SCAN+rVV10": 3.69, "optB88-vdW": 3.24, "RPBE": 4.35}, {"member": "C54-TiSi₂(131)", "rev-vdW-DF2": 2.44, "r²SCAN+rVV10": 2.78, "optB88-vdW": 2.46, "RPBE": 3.6}, {"member": "Co(0001)", "rev-vdW-DF2": 2.72, "r²SCAN+rVV10": 3.22, "optB88-vdW": 2.84, "RPBE": 3.97}, {"member": "CoSi₂(110)", "rev-vdW-DF2": 3.12, "r²SCAN+rVV10": 3.41, "optB88-vdW": 3.07, "RPBE": 4.14}, {"member": "CoSi₂(111)", "rev-vdW-DF2": 3.43, "r²SCAN+rVV10": 3.7, "optB88-vdW": 3.45, "RPBE": 4.45}, {"member": "CsCl-type RuSi(110)", "rev-vdW-DF2": 3.7, "r²SCAN+rVV10": 4.09, "optB88-vdW": 3.7, "RPBE": 4.88}, {"member": "Cu(111)", "rev-vdW-DF2": 4.44, "r²SCAN+rVV10": 4.54, "optB88-vdW": 4.47, "RPBE": 5.51}, {"member": "HfN(100)", "rev-vdW-DF2": 3.27, "r²SCAN+rVV10": 3.45, "optB88-vdW": 3.07, "RPBE": 4.04}, {"member": "Ir(100)", "rev-vdW-DF2": 1.62, "r²SCAN+rVV10": 1.78, "optB88-vdW": 1.72, "RPBE": 2.76}, {"member": "Ir(111)", "rev-vdW-DF2": 2.39, "r²SCAN+rVV10": 2.59, "optB88-vdW": 2.5, "RPBE": 3.54}, {"member": "Ir(211)", "rev-vdW-DF2": 1.98, "r²SCAN+rVV10": 2.07, "optB88-vdW": 2.14, "RPBE": 3.22}, {"member": "IrAl(110)", "rev-vdW-DF2": 2.81, "r²SCAN+rVV10": 2.98, "optB88-vdW": 2.93, "RPBE": 3.83}, {"member": "IrSi(011)", "rev-vdW-DF2": 3.47, "r²SCAN+rVV10": 3.52, "optB88-vdW": 3.69, "RPBE": 4.58}, {"member": "MnP-type RhSi(011)", "rev-vdW-DF2": 3.54, "r²SCAN+rVV10": 3.84, "optB88-vdW": 3.59, "RPBE": 4.59}, {"member": "Mo(110)", "rev-vdW-DF2": 1.63, "r²SCAN+rVV10": 1.86, "optB88-vdW": 1.71, "RPBE": 2.67}, {"member": "Mo(111)", "rev-vdW-DF2": 1.85, "r²SCAN+rVV10": 2.07, "optB88-vdW": 2.01, "RPBE": 3.05}, {"member": "Mo(321)", "rev-vdW-DF2": 1.66, "r²SCAN+rVV10": 1.89, "optB88-vdW": 1.79, "RPBE": 2.86}, {"member": "NiAl(100)", "rev-vdW-DF2": 2.22, "r²SCAN+rVV10": 2.53, "optB88-vdW": 2.12, "RPBE": 3.13}, {"member": "NiSi(010)", "rev-vdW-DF2": 2.53, "r²SCAN+rVV10": 2.66, "optB88-vdW": 2.54, "RPBE": 3.56}, {"member": "NiSi(111)", "rev-vdW-DF2": 2.73, "r²SCAN+rVV10": 2.93, "optB88-vdW": 2.76, "RPBE": 3.69}, {"member": "NiSi₂(111)", "rev-vdW-DF2": 3.66, "r²SCAN+rVV10": 3.96, "optB88-vdW": 3.66, "RPBE": 4.66}, {"member": "Ni₂Al₃(10-11)", "rev-vdW-DF2": 2.52, "r²SCAN+rVV10": 2.79, "optB88-vdW": 2.41, "RPBE": 3.41}, {"member": "Pt(111)", "rev-vdW-DF2": 2.76, "r²SCAN+rVV10": 2.88, "optB88-vdW": 2.87, "RPBE": 3.96}, {"member": "PtSi(011)", "rev-vdW-DF2": 3.6, "r²SCAN+rVV10": 3.86, "optB88-vdW": 3.59, "RPBE": 4.31}, {"member": "Rh(100)", "rev-vdW-DF2": 2.08, "r²SCAN+rVV10": 2.26, "optB88-vdW": 2.15, "RPBE": 3.24}, {"member": "Rh(211)", "rev-vdW-DF2": 2.27, "r²SCAN+rVV10": 2.41, "optB88-vdW": 2.39, "RPBE": 3.57}, {"member": "RhAl(110)", "rev-vdW-DF2": 3.29, "r²SCAN+rVV10": 3.54, "optB88-vdW": 3.37, "RPBE": 4.31}, {"member": "Ru(0001)", "rev-vdW-DF2": 2.25, "r²SCAN+rVV10": 2.48, "optB88-vdW": 2.4, "RPBE": 3.41}, {"member": "Ru(10-11)", "rev-vdW-DF2": 1.94, "r²SCAN+rVV10": 2.16, "optB88-vdW": 2.09, "RPBE": 3.21}, {"member": "TaSi₂(10-12)", "note": "It moves an atom of the slab by 0.88 Å, so it doesn't simply lie on the face as that was cut.", "rev-vdW-DF2": 2.83, "r²SCAN+rVV10": 3.15, "optB88-vdW": 2.83, "RPBE": 3.97}, {"member": "TiN(100)", "rev-vdW-DF2": 4.12, "r²SCAN+rVV10": 4.38, "optB88-vdW": 3.94, "RPBE": 4.94}, {"member": "W(110)", "rev-vdW-DF2": 1.24, "r²SCAN+rVV10": 1.33, "optB88-vdW": 1.37, "RPBE": 2.26}, {"member": "hexagonal MoSi₂(10-11)", "rev-vdW-DF2": 2.6, "r²SCAN+rVV10": 2.97, "optB88-vdW": 2.61, "RPBE": 3.78}, {"member": "tetragonal MoSi₂(110)", "rev-vdW-DF2": 2.64, "r²SCAN+rVV10": 3.0, "optB88-vdW": 2.67, "RPBE": 3.75}, {"member": "β-Mo₂N(001)", "rev-vdW-DF2": 2.18, "r²SCAN+rVV10": 2.48, "optB88-vdW": 2.21, "RPBE": 3.4}, {"member": "ε-TaN(10-11)", "rev-vdW-DF2": 1.45, "r²SCAN+rVV10": 1.6, "optB88-vdW": 1.4, "RPBE": 2.58}, {"member": "η₂-CuAl(001)", "rev-vdW-DF2": 3.37, "r²SCAN+rVV10": 3.83, "optB88-vdW": 3.22, "RPBE": 4.3}, {"member": "θ-CuAl₂(001)", "rev-vdW-DF2": 2.93, "r²SCAN+rVV10": 3.3, "optB88-vdW": 2.77, "RPBE": 3.74}, {"member": "θ-CuAl₂(101)", "rev-vdW-DF2": 3.56, "r²SCAN+rVV10": 3.82, "optB88-vdW": 3.49, "RPBE": 4.49}], "agreement": {"margin": 0.05, "all methods but RPBE": {"on_each_member's_sign": {"agree": 39, "disagree": 0}, "on_each_pair's_order": {"agree": 671, "disagree": 24, "too_close_to_tell": 46}}, "all methods": {"on_each_member's_sign": {"agree": 39, "disagree": 0}, "on_each_pair's_order": {"agree": 661, "disagree": 37, "too_close_to_tell": 43}}, "r²SCAN+rVV10 against rev-vdW-DF2": {"on_each_member's_sign": {"agree": 39, "disagree": 0}, "on_each_pair's_order": {"agree": 694, "disagree": 10, "too_close_to_tell": 37}, "mean_difference": 0.247, "mean_absolute_difference_as_percent_of_the_mean_size": 9.1, "mean_absolute_difference_in_changes_between_members_as_percent_of_their_mean_size": 13.4}, "optB88-vdW against rev-vdW-DF2": {"on_each_member's_sign": {"agree": 39, "disagree": 0}, "on_each_pair's_order": {"agree": 691, "disagree": 9, "too_close_to_tell": 41}, "mean_difference": 0.0279, "mean_absolute_difference_as_percent_of_the_mean_size": 3.2, "mean_absolute_difference_in_changes_between_members_as_percent_of_their_mean_size": 13.3}, "RPBE against rev-vdW-DF2": {"on_each_member's_sign": {"agree": 39, "disagree": 0}, "on_each_pair's_order": {"agree": 677, "disagree": 18, "too_close_to_tell": 46}, "mean_difference": 1.07, "mean_absolute_difference_as_percent_of_the_mean_size": 39.2, "mean_absolute_difference_in_changes_between_members_as_percent_of_their_mean_size": 18.2}}}]}